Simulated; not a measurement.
{"formula": "SrZnOSe", "space_group": "P6_3mc", "property": "dielectric response", "method": {"name": "r²SCAN perturbation theory, at 0 K", "program": "dft", "known_error": "In our tests against measurements, in r²SCAN, electronic permittivities of main-group and closed-shell compounds were typically 4% too high (65 crystals), and static ones under 20 were 4% off (85, mostly measured at room temperature)."}, "notes": ["The indices and the reflectance, at normal incidence, hold well below the gap and above the vibrations, and the polarisability is by Clausius and Mossotti's relation. A single permittivity is a mean over directions, and the single index and the reflectance follow from the mean electronic permittivity. The principal indices are listed lowest first, and the birefringence is their spread.", "Tensors have x along a and y in the plane of a and b, and a Born tensor is that of the atom at its site's listed position, with a row for each direction of the field.", "The listed frequencies are harmonic, at Γ and transverse, with each degenerate set given once. Stability away from Γ wasn't calculated.", "The static permittivity is for a cell that keeps its shape, so it leaves out any part from a piezoelectric strain.", "The remaining notes are on the crystal's structure and ground state.", "The gap in r²SCAN is typically 20 to 30% too narrow, by our tests."], "structure": {"cell": {"a": 4.019, "c": 11.812}, "sites": [["Sr", "2b", "1/3", "2/3", 0], ["Zn", "2a", 0, 0, 0.2188], ["O", "2a", 0, 0, 0.059], ["Se", "2b", "1/3", "2/3", 0.298]], "relaxed_in": "r²SCAN", "starting_structure": "a calculated one, made by putting other elements into a structure from the Materials Project or the Crystallography Open Database and relaxing it with the learned potential PET-OMat"}, "values": {"static_permittivity": 10.4, "electronic_permittivity": 4.8, "ionic_permittivity": 5.59, "refractive_index": 2.19, "principal_refractive_indices": [2.033, 2.265, 2.265], "birefringence": 0.233, "reflectance_below_the_gap": 0.139, "electronic_polarisability_Å3_per_formula_unit": 11.0, "static_permittivity_tensor": [[10.9, 0, 0], [0, 10.9, 0], [0, 0, 9.36]], "electronic_permittivity_tensor": [[5.13, 0, 0], [0, 5.13, 0], [0, 0, 4.13]], "born_charges_e": [{"site": "Sr", "mean": 2.5, "tensor": [[2.45, 0, 0], [0, 2.45, 0], [0, 0, 2.6]]}, {"site": "Zn", "mean": 2.01, "tensor": [[2.19, 0, 0], [0, 2.19, 0], [0, 0, 1.65]]}, {"site": "O", "mean": -2.39, "tensor": [[-2.21, 0, 0], [0, -2.21, 0], [0, 0, -2.74]]}, {"site": "Se", "mean": -2.12, "tensor": [[-2.43, 0, 0], [0, -2.43, 0], [0, 0, -1.51]]}], "infrared_active_frequencies_cm-1": [92, 129, 167, 199, 327, 537], "permittivity_that_each_adds": [0.18, 1.4, 2.36, 0.0, 1.31, 0.34], "other_optical_frequencies_cm-1": [54, 75, 97, 128, 167, 208, 329, 604], "highest_polar_longitudinal_frequency_cm-1": 603}, "ground_state": {"method": "r²SCAN", "program": "dft", "energy_above_hull_meV_per_atom": 0, "magnetic_order": "none"}, "notes_on_the_results": {"notes": ["Of the 5.59 that the ions add to the mean permittivity, 2.36 comes from the vibration at 167 cm⁻¹ (kinetic energy 52% Zn and 48% Se), 1.40 from that at 129 cm⁻¹ (54% Sr and 45% Se) and 1.31 from that at 327 cm⁻¹ (88% O and 11% Sr). The lowest vibration that adds 0.1 or more is at 92 cm⁻¹ (53% Sr, 22% Zn and 20% Se), and adds 0.18. The polar vibrations' mean frequency, weighted by what each adds and taken over inverse squares, is 166 cm⁻¹.", "The lowest optical vibration's kinetic energy is 36% Zn, 34% Se and 26% Sr, and the highest one's 87% O and 12% Zn."]}, "run_times": {"this_property": ["r²SCAN DFPT Γ-point phonons, permittivity and Born charges with their ground state (8 atoms, 147 k-points, further k-points of its own for the field's response): 37 s on 16 vCPUs (AMD EPYC)."]}}